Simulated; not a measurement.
{"material": "amorphous B₂O₃ on Si", "family": "amorphous insulators on silicon, germanium and other cubic channels", "design": {"channel": "Si", "host": "B", "guest": null, "share": 0.1, "nitrogen": 0}, "what": "one periodic stack of amorphous B₂O₃ and Si(001), with two interfaces", "formula": "B58O103Si88", "method": "A stack is periodic, with two abrupt interfaces on Si(001), and has no native oxide, interlayer, hydrogen or fixed charge. The insulator has just enough extra anions to take the electrons of the faces' cut bonds. The insulator was melted and quenched between the faces by the learned potential PET-MAD, with every mass set to 25 u, under restraints that keep the channel whole, its back bonds free of anions, the anions apart and the film unpolarised. Then r²SCAN relaxed it for up to about eight steps at one k-point, with the channel's inner planes held, and lined up the two sides by the potentials at their atoms. The insulator's edges are medians over 6 cells of the glass alone, which PET-MAD quenched and r²SCAN relaxed. They are from PBE0 with 1/ε∞ of exact exchange, in one snapshot of PET-MAD's zero-point and 300 K vibrations. The channel's edges are HSE06's at r²SCAN's lattice, with the valence edge raised as spin–orbit coupling raises r²SCAN's. The code is our DFT code, but for the channel's lattice and spin–orbit shift and the glass's ε∞, which are VASP's.", "check_against_measurements": {"summary": "This method failed its check, against internal photoemission from one group on 12 channels and photoemission from seven groups on silicon. Between channels, a change in the insulator's conduction edge over the channel's valence edge was 0.68 eV off (root mean square), where 0.5 was allowed and predicting no change gives 0.70. A change of insulator was 0.69 eV off for electrons, against 0.64, and 0.87 for holes, against 0.92. Without silica, both were about twice as far off as predicting no change. Against internal photoemission, the conduction edges of insulators other than silica lay 0.5 eV too low on silicon, on average, and 0.5 eV too high on germanium. Barriers for holes were 0.7 eV too high on average, and Al₂O₃'s and HfO₂'s on silicon 0.9 to 2.3 eV too high. Nine of the alloy channels weren't compared, SiGe among them. The channel's gap, which the barrier for electrons subtracts, is unchecked, as are the density, the permittivity and the bonds.", "properties": {}}, "caveats": ["The potential feels no long-range field, and it sets where the ions near the interface end up, and so the interface's dipole. Melting eight pairs again in r²SCAN moved their mean barriers by up to 0.7 eV, and the standard errors leave that out.", "A stack has a gap if r²SCAN gives it over 0.3 eV at its one k-point. The others are averaged in, and the mean is unsound if they are the majority.", "By our own rule, a cell is partly crystallised if its cations' strongest Bragg peak is over half a perfect crystal's. Glassy ones have 0.15 to 0.4 of it, and some lie between.", "The hybrid's gaps of these glasses can miss those of real films by about 2 eV either way. Silica's is 9.9 eV against a measured 8.9 (Afanas'ev and Stesmans, 2000)."], "this_stack": {"electron_barrier_ev": 3.087, "hole_barrier_ev": 6.18, "r2scan_gap_at_one_k_point_ev": 0.933}, "mean_of_all_stacks": {"electron_barrier_ev": 3.426, "hole_barrier_ev": 5.84, "percent_with_a_gap": 100.0}, "partly_crystallised": false, "strongest_bragg_peak_of_the_cations": 0.181, "mean_atom_of_the_channel_faces": {"bonds_to_insulator_anions": 2.062, "bonds_to_insulator_cations": 0.0, "bonds_along_the_face": 0.0, "share_with_under_four_bonds": 0.0}, "largest_force_left_ev_angstrom": 0.109, "quench_ps": 13.8, "structure_from_learned_potential": {"lattice_angstrom": [[10.88, 0.0, 0.0], [0.0, 10.88, 0.0], [0.0, 0.0, 34.67]], "sites_fractional": [["Si", 0.9781, 0.9774, 0.3921], ["Si", 0.2748, 0.2694, 0.3972], ["Si", 0.9858, 0.4835, 0.3976], ["Si", 0.2926, 0.8, 0.396], ["Si", 0.5, 0.9966, 0.3856], ["Si", 0.7013, 0.1986, 0.3957], ["Si", 0.485, 0.473, 0.3991], ["Si", 0.7734, 0.7671, 0.3877], ["Si", 0.1266, 0.3741, 0.3578], ["Si", 0.3713, 0.1303, 0.3524], ["Si", 0.1335, 0.8793, 0.355], ["Si", 0.3813, 0.6292, 0.3601], ["Si", 0.6198, 0.3647, 0.3567], ["Si", 0.867, 0.1225, 0.3556], ["Si", 0.628, 0.8704, 0.3492], ["Si", 0.8784, 0.6151, 0.3537], ["Si", 0.9989, 0.2502, 0.3168], ["Si", 0.2484, 0.0034, 0.3136], ["Si", 0.0048, 0.748, 0.3156], ["Si", 0.2507, 0.5042, 0.3177], ["Si", 0.4989, 0.2511, 0.3135], ["Si", 0.7515, 0.0012, 0.3127], ["Si", 0.4978, 0.7436, 0.3142], ["Si", 0.7463, 0.4938, 0.3158], ["Si", 0.125, 0.125, 0.2746], ["Si", 0.375, 0.375, 0.2746], ["Si", 0.125, 0.625, 0.2746], ["Si", 0.375, 0.875, 0.2746], ["Si", 0.625, 0.125, 0.2746], ["Si", 0.875, 0.375, 0.2746], ["Si", 0.625, 0.625, 0.2746], ["Si", 0.875, 0.875, 0.2746], ["Si", 0.0, 0.0, 0.2354], ["Si", 0.25, 0.25, 0.2354], ["Si", 0.0, 0.5, 0.2354], ["Si", 0.25, 0.75, 0.2354], ["Si", 0.5, 0.0, 0.2354], ["Si", 0.75, 0.25, 0.2354], ["Si", 0.5, 0.5, 0.2354], ["Si", 0.75, 0.75, 0.2354], ["Si", 0.125, 0.375, 0.1961], ["Si", 0.375, 0.125, 0.1961], ["Si", 0.125, 0.875, 0.1961], ["Si", 0.375, 0.625, 0.1961], ["Si", 0.625, 0.375, 0.1961], ["Si", 0.875, 0.125, 0.1961], ["Si", 0.625, 0.875, 0.1961], ["Si", 0.875, 0.625, 0.1961], ["Si", 0.0, 0.25, 0.1569], ["Si", 0.25, 0.0, 0.1569], ["Si", 0.0, 0.75, 0.1569], ["Si", 0.25, 0.5, 0.1569], ["Si", 0.5, 0.25, 0.1569], ["Si", 0.75, 0.0, 0.1569], ["Si", 0.5, 0.75, 0.1569], ["Si", 0.75, 0.5, 0.1569], ["Si", 0.125, 0.125, 0.1177], ["Si", 0.375, 0.375, 0.1177], ["Si", 0.125, 0.625, 0.1177], ["Si", 0.375, 0.875, 0.1177], ["Si", 0.625, 0.125, 0.1177], ["Si", 0.875, 0.375, 0.1177], ["Si", 0.625, 0.625, 0.1177], ["Si", 0.875, 0.875, 0.1177], ["Si", 0.0067, 0.9956, 0.0787], ["Si", 0.2547, 0.2428, 0.0795], ["Si", 0.9966, 0.5046, 0.081], ["Si", 0.252, 0.7463, 0.0787], ["Si", 0.5008, 0.0026, 0.0769], ["Si", 0.7528, 0.2425, 0.0784], ["Si", 0.5032, 0.4985, 0.0791], ["Si", 0.7432, 0.7545, 0.079], ["Si", 0.1267, 0.3776, 0.0466], ["Si", 0.3826, 0.1317, 0.0375], ["Si", 0.1282, 0.8683, 0.0389], ["Si", 0.3812, 0.6243, 0.04], ["Si", 0.6226, 0.3663, 0.0411], ["Si", 0.8842, 0.1183, 0.0395], ["Si", 0.627, 0.8775, 0.0363], ["Si", 0.8685, 0.6271, 0.043], ["Si", 0.9879, 0.2784, 0.0075], ["Si", 0.272, 0.9812, 0.0024], ["Si", 0.9807, 0.7555, 0.0033], ["Si", 0.2645, 0.4786, 0.0075], ["Si", 0.4861, 0.3073, 0.9915], ["Si", 0.7862, 0.9726, 0.0002], ["Si", 0.4772, 0.7701, 1.0], ["Si", 0.7685, 0.4772, 0.0069], ["B", 0.5508, 0.9106, 0.4993], ["O", 0.752, 0.0442, 0.9595], ["B", 0.6248, 0.0596, 0.7333], ["B", 0.0285, 0.1892, 0.7964], ["O", 0.9827, 0.2921, 0.8964], ["B", 0.0813, 0.561, 0.9573], ["O", 0.5982, 0.0925, 0.4069], ["O", 0.9915, 0.2772, 0.7103], ["B", 0.7212, 0.7954, 0.4606], ["B", 0.3416, 0.6977, 0.7089], ["O", 0.5308, 0.4203, 0.9618], ["B", 0.8779, 0.8979, 0.5018], ["B", 0.4599, 0.1839, 0.9264], ["O", 0.6166, 0.8471, 0.4719], ["B", 0.8104, 0.5556, 0.821], ["O", 0.9188, 0.6056, 0.8336], ["O", 0.3413, 0.6566, 0.6729], ["O", 0.8039, 0.5089, 0.7852], ["O", 0.9548, 0.6205, 0.6313], ["O", 0.9561, 0.4374, 0.6658], ["B", 0.9751, 0.1122, 0.643], ["O", 0.7251, 0.8318, 0.8575], ["O", 0.5355, 0.9678, 0.5966], ["O", 0.0649, 0.0813, 0.7812], ["B", 0.7755, 0.0532, 0.539], ["O", 0.7465, 0.2417, 0.4386], ["B", 0.9477, 0.949, 0.6418], ["O", 0.347, 0.1672, 0.4918], ["B", 0.329, 0.4995, 0.8297], ["B", 0.2393, 0.6877, 0.4658], ["O", 0.6404, 0.364, 0.7839], ["O", 0.1403, 0.6477, 0.4867], ["O", 0.2116, 0.0234, 0.9606], ["O", 0.3566, 0.6519, 0.4729], ["B", 0.4109, 0.0721, 0.5105], ["O", 0.0241, 0.4721, 0.9338], ["O", 0.6434, 0.1665, 0.7544], ["O", 0.6566, 0.0639, 0.6964], ["O", 0.2345, 0.0191, 0.8937], ["O", 0.6823, 0.7755, 0.9224], ["B", 0.749, 0.4086, 0.7685], ["B", 0.7916, 0.8476, 0.8239], ["B", 0.1263, 0.9775, 0.7925], ["B", 0.9252, 0.4985, 0.6321], ["O", 0.1648, 0.0594, 0.4839], ["O", 0.8863, 0.8647, 0.9889], ["O", 0.8777, 0.3763, 0.0001], ["O", 0.5121, 0.7121, 0.9581], ["B", 0.6705, 0.9793, 0.6666], ["B", 0.6442, 0.0226, 0.5976], ["O", 0.7278, 0.5128, 0.9623], ["B", 0.8476, 0.425, 0.565], ["B", 0.4066, 0.6566, 0.8708], ["B", 0.6509, 0.7499, 0.6538], ["O", 0.9936, 0.9433, 0.4975], ["B", 0.711, 0.4624, 0.8741], ["O", 0.5369, 0.5807, 0.504], ["O", 0.7079, 0.0266, 0.6325], ["O", 0.3383, 0.8059, 0.7818], ["O", 0.0486, 0.5623, 0.432], ["B", 0.2552, 0.9863, 0.8555], ["O", 0.8851, 0.8152, 0.9051], ["O", 0.3444, 0.3879, 0.8114], ["O", 0.9631, 0.2756, 0.7785], ["O", 0.186, 0.314, 0.8826], ["O", 0.86, 0.3075, 0.5515], ["O", 0.3939, 0.0363, 0.5468], ["B", 0.0379, 0.5967, 0.4701], ["B", 0.2012, 0.6675, 0.8459], ["B", 0.8174, 0.0895, 0.9296], ["O", 0.495, 0.102, 0.8973], ["B", 0.8516, 0.256, 0.5159], ["B", 0.4454, 0.7573, 0.7664], ["O", 0.8183, 0.1372, 0.5122], ["O", 0.2194, 0.5584, 0.8261], ["O", 0.1405, 0.886, 0.767], ["O", 0.552, 0.5067, 0.4391], ["O", 0.9383, 0.5776, 0.4925], ["B", 0.4579, 0.9292, 0.5636], ["O", 0.1976, 0.5367, 0.969], ["O", 0.2349, 0.7489, 0.7239], ["O", 0.8077, 0.5184, 0.5421], ["O", 0.3687, 0.6549, 0.5407], ["B", 0.5638, 0.7332, 0.9227], ["O", 0.0195, 0.0283, 0.4339], ["O", 0.3452, 0.3573, 0.9962], ["B", 0.2376, 0.8123, 0.7573], ["O", 0.808, 0.3538, 0.7389], ["O", 0.6534, 0.8582, 0.6745], ["B", 0.8441, 0.3158, 0.4467], ["O", 0.1656, 0.9692, 0.8305], ["O", 0.0199, 0.6637, 0.9672], ["B", 0.8782, 0.7168, 0.6373], ["B", 0.4033, 0.2828, 0.818], ["B", 0.4259, 0.0945, 0.8652], ["O", 0.4958, 0.0161, 0.4864], ["O", 0.2218, 0.2061, 0.436], ["O", 0.4442, 0.6916, 0.7332], ["O", 0.5534, 0.7754, 0.7866], ["O", 0.3675, 0.2177, 0.854], ["O", 0.7864, 0.2064, 0.916], ["B", 0.0247, 0.3494, 0.934], ["B", 0.9764, 0.3167, 0.6723], ["O", 0.897, 0.3799, 0.4172], ["B", 0.4251, 0.6651, 0.6429], ["B", 0.3785, 0.7165, 0.5753], ["O", 0.5454, 0.6859, 0.6512], ["B", 0.8242, 0.5388, 0.5032], ["O", 0.7361, 0.8949, 0.7926], ["B", 0.4201, 0.6298, 0.5067], ["O", 0.7553, 0.6937, 0.6411], ["B", 0.6216, 0.8762, 0.7768], ["O", 0.9151, 0.8222, 0.8227], ["O", 0.9131, 0.0322, 0.9121], ["O", 0.381, 0.9993, 0.8458], ["B", 0.2994, 0.2668, 0.8863], ["B", 0.8468, 0.2842, 0.893], ["O", 0.3737, 0.8386, 0.5794], ["B", 0.6041, 0.5396, 0.4736], ["O", 0.3751, 0.3748, 0.4096], ["O", 0.5022, 0.7066, 0.8898], ["O", 0.8347, 0.8113, 0.4767], ["O", 0.7006, 0.0859, 0.5678], ["O", 0.3558, 0.2573, 0.9201], ["O", 0.4006, 0.9024, 0.4074], ["O", 0.2191, 0.7653, 0.4354], ["O", 0.9918, 0.2345, 0.6432], ["O", 0.8771, 0.8692, 0.3993], ["O", 0.7148, 0.7217, 0.4282], ["O", 0.0558, 0.2133, 0.8357], ["B", 0.6299, 0.4628, 0.9429], ["O", 0.7135, 0.5507, 0.8472], ["O", 0.8005, 0.3705, 0.8705], ["B", 0.9578, 0.9121, 0.9132], ["O", 0.7295, 0.5271, 0.4774], ["O", 0.9822, 0.03, 0.6123], ["O", 0.3833, 0.6411, 0.6073], ["O", 0.4204, 0.5429, 0.853], ["O", 0.514, 0.1898, 0.9607], ["O", 0.8067, 0.933, 0.5324], ["O", 0.3737, 0.8755, 0.9915], ["O", 0.9295, 0.8292, 0.6424], ["O", 0.0411, 0.2657, 0.9618], ["O", 0.0943, 0.7284, 0.8451], ["B", 0.2464, 0.1449, 0.4702], ["B", 0.1727, 0.9787, 0.9261], ["B", 0.5912, 0.2507, 0.7764], ["O", 0.4863, 0.2192, 0.7986], ["B", 0.7631, 0.8068, 0.8939], ["B", 0.0587, 0.0081, 0.4711], ["O", 0.5749, 0.959, 0.7516], ["O", 0.8861, 0.3235, 0.4838], ["O", 0.5369, 0.8671, 0.5349], ["O", 0.6289, 0.4592, 0.9034], ["B", 0.9755, 0.7167, 0.8327], ["O", 0.0779, 0.8964, 0.9229], ["B", 0.0761, 0.2733, 0.8675], ["O", 0.8685, 0.4373, 0.6035], ["O", 0.9457, 0.0313, 0.6734], ["O", 0.2946, 0.715, 0.8687], ["B", 0.9221, 0.3017, 0.7409]]}, "structure_after_r2scan": {"lattice_angstrom": [[10.88, 0.0, 0.0], [0.0, 10.88, 0.0], [0.0, 0.0, 34.67]], "sites_fractional": [["Si", 0.9753, 0.9762, 0.3896], ["Si", 0.2745, 0.2741, 0.3939], ["Si", 0.9909, 0.4846, 0.3939], ["Si", 0.2957, 0.7997, 0.3939], ["Si", 0.5008, 0.9992, 0.3824], ["Si", 0.7043, 0.2009, 0.3919], ["Si", 0.4877, 0.4728, 0.3946], ["Si", 0.7687, 0.7681, 0.3857], ["Si", 0.1293, 0.3767, 0.3548], ["Si", 0.3693, 0.1316, 0.3512], ["Si", 0.1333, 0.8782, 0.3545], ["Si", 0.383, 0.6303, 0.3586], ["Si", 0.6214, 0.3644, 0.3541], ["Si", 0.8691, 0.1232, 0.3537], ["Si", 0.6278, 0.872, 0.3472], ["Si", 0.8766, 0.6159, 0.3533], ["Si", 0.0, 0.2509, 0.3154], ["Si", 0.2478, 0.0027, 0.313], ["Si", 0.004, 0.7481, 0.3152], ["Si", 0.2535, 0.5061, 0.316], ["Si", 0.4983, 0.25, 0.3124], ["Si", 0.7527, 0.0019, 0.3115], ["Si", 0.4982, 0.7444, 0.313], ["Si", 0.747, 0.4945, 0.3147], ["Si", 0.125, 0.125, 0.2746], ["Si", 0.375, 0.375, 0.2746], ["Si", 0.125, 0.625, 0.2746], ["Si", 0.375, 0.875, 0.2746], ["Si", 0.625, 0.125, 0.2746], ["Si", 0.875, 0.375, 0.2746], ["Si", 0.625, 0.625, 0.2746], ["Si", 0.875, 0.875, 0.2746], ["Si", 0.0, 0.0, 0.2354], ["Si", 0.25, 0.25, 0.2354], ["Si", 0.0, 0.5, 0.2354], ["Si", 0.25, 0.75, 0.2354], ["Si", 0.5, 0.0, 0.2354], ["Si", 0.75, 0.25, 0.2354], ["Si", 0.5, 0.5, 0.2354], ["Si", 0.75, 0.75, 0.2354], ["Si", 0.125, 0.375, 0.1961], ["Si", 0.375, 0.125, 0.1961], ["Si", 0.125, 0.875, 0.1961], ["Si", 0.375, 0.625, 0.1961], ["Si", 0.625, 0.375, 0.1961], ["Si", 0.875, 0.125, 0.1961], ["Si", 0.625, 0.875, 0.1961], ["Si", 0.875, 0.625, 0.1961], ["Si", 0.0, 0.25, 0.1569], ["Si", 0.25, 0.0, 0.1569], ["Si", 0.0, 0.75, 0.1569], ["Si", 0.25, 0.5, 0.1569], ["Si", 0.5, 0.25, 0.1569], ["Si", 0.75, 0.0, 0.1569], ["Si", 0.5, 0.75, 0.1569], ["Si", 0.75, 0.5, 0.1569], ["Si", 0.125, 0.125, 0.1177], ["Si", 0.375, 0.375, 0.1177], ["Si", 0.125, 0.625, 0.1177], ["Si", 0.375, 0.875, 0.1177], ["Si", 0.625, 0.125, 0.1177], ["Si", 0.875, 0.375, 0.1177], ["Si", 0.625, 0.625, 0.1177], ["Si", 0.875, 0.875, 0.1177], ["Si", 0.0056, 0.9971, 0.0782], ["Si", 0.2523, 0.2451, 0.0786], ["Si", 0.9961, 0.5062, 0.0805], ["Si", 0.2496, 0.7491, 0.078], ["Si", 0.4977, 0.0055, 0.0761], ["Si", 0.7503, 0.2455, 0.0781], ["Si", 0.5022, 0.4996, 0.0788], ["Si", 0.7427, 0.7558, 0.0785], ["Si", 0.1256, 0.3816, 0.0446], ["Si", 0.3793, 0.1359, 0.0349], ["Si", 0.1267, 0.8722, 0.0369], ["Si", 0.3807, 0.6277, 0.0395], ["Si", 0.6201, 0.3679, 0.0399], ["Si", 0.8828, 0.1218, 0.0388], ["Si", 0.6254, 0.8807, 0.0355], ["Si", 0.8696, 0.6306, 0.0419], ["Si", 0.9831, 0.2838, 0.0061], ["Si", 0.2715, 0.9821, 0.9995], ["Si", 0.9761, 0.7637, 0.0015], ["Si", 0.2645, 0.485, 0.0056], ["Si", 0.4802, 0.2972, 0.9915], ["Si", 0.7836, 0.9783, 0.9991], ["Si", 0.4757, 0.7741, 0.9989], ["Si", 0.7668, 0.4804, 0.0071], ["B", 0.5604, 0.9414, 0.4892], ["O", 0.7467, 0.0554, 0.9589], ["B", 0.6108, 0.1124, 0.7269], ["B", 0.0002, 0.2317, 0.7935], ["O", 0.9691, 0.3108, 0.8961], ["B", 0.0803, 0.5732, 0.957], ["O", 0.6001, 0.0964, 0.4021], ["O", 0.9476, 0.2918, 0.7063], ["B", 0.7238, 0.8086, 0.4575], ["B", 0.3068, 0.727, 0.7053], ["O", 0.5402, 0.3956, 0.9565], ["B", 0.8823, 0.8898, 0.4996], ["B", 0.4384, 0.1899, 0.924], ["O", 0.6416, 0.8995, 0.462], ["B", 0.7927, 0.5906, 0.8204], ["O", 0.8995, 0.6428, 0.8335], ["O", 0.3039, 0.6742, 0.6704], ["O", 0.7846, 0.558, 0.7828], ["O", 0.8711, 0.6328, 0.6295], ["O", 0.9016, 0.4464, 0.6612], ["B", 0.9298, 0.1201, 0.6359], ["O", 0.7086, 0.8638, 0.8534], ["O", 0.5422, 0.9715, 0.5852], ["O", 0.0328, 0.124, 0.7771], ["B", 0.7882, 0.0591, 0.5331], ["O", 0.7525, 0.2428, 0.4348], ["B", 0.9, 0.9584, 0.6279], ["O", 0.3382, 0.1809, 0.4871], ["B", 0.3123, 0.5376, 0.8304], ["B", 0.2566, 0.6881, 0.4649], ["O", 0.6244, 0.4084, 0.7822], ["O", 0.163, 0.6298, 0.4836], ["O", 0.2169, 0.0251, 0.9561], ["O", 0.3775, 0.6749, 0.4738], ["B", 0.4098, 0.089, 0.5041], ["O", 0.0235, 0.4815, 0.9344], ["O", 0.6236, 0.2186, 0.7487], ["O", 0.6403, 0.1231, 0.6897], ["O", 0.2111, 0.0429, 0.8887], ["O", 0.6725, 0.7915, 0.9172], ["B", 0.7304, 0.4572, 0.7665], ["B", 0.7702, 0.8838, 0.8194], ["B", 0.098, 0.0211, 0.7874], ["B", 0.865, 0.508, 0.628], ["O", 0.1575, 0.0678, 0.481], ["O", 0.8824, 0.8716, 0.9844], ["O", 0.8721, 0.3787, 0.9946], ["O", 0.5152, 0.7154, 0.9567], ["B", 0.6465, 0.041, 0.6588], ["B", 0.6351, 0.0499, 0.5876], ["O", 0.717, 0.527, 0.9646], ["B", 0.8344, 0.4286, 0.558], ["B", 0.3832, 0.7002, 0.8709], ["B", 0.5954, 0.8147, 0.6465], ["O", 0.998, 0.9296, 0.4919], ["B", 0.6982, 0.4957, 0.8765], ["O", 0.5733, 0.6081, 0.4943], ["O", 0.6706, 0.0921, 0.6241], ["O", 0.3177, 0.867, 0.7721], ["O", 0.0574, 0.5595, 0.4287], ["B", 0.23, 0.0189, 0.8502], ["O", 0.8738, 0.8375, 0.8982], ["O", 0.3341, 0.4276, 0.8121], ["O", 0.9361, 0.319, 0.7749], ["O", 0.1707, 0.3392, 0.8786], ["O", 0.8676, 0.314, 0.5457], ["O", 0.3912, 0.0399, 0.5388], ["B", 0.0555, 0.5881, 0.4673], ["B", 0.1827, 0.7083, 0.8413], ["B", 0.8087, 0.1051, 0.9293], ["O", 0.4753, 0.1188, 0.8918], ["B", 0.8686, 0.259, 0.5105], ["B", 0.4206, 0.806, 0.7588], ["O", 0.8447, 0.1375, 0.5074], ["O", 0.2046, 0.5973, 0.823], ["O", 0.1143, 0.9346, 0.76], ["O", 0.5633, 0.509, 0.433], ["O", 0.9571, 0.5728, 0.4905], ["B", 0.4612, 0.9328, 0.5526], ["O", 0.1975, 0.5525, 0.9682], ["O", 0.2027, 0.7854, 0.7195], ["O", 0.8023, 0.5195, 0.5333], ["O", 0.421, 0.6407, 0.5408], ["B", 0.5534, 0.7519, 0.9212], ["O", 0.0148, 0.0324, 0.4309], ["O", 0.3473, 0.3712, 0.9906], ["B", 0.2107, 0.8605, 0.7506], ["O", 0.7864, 0.4062, 0.7354], ["O", 0.6314, 0.9197, 0.6656], ["B", 0.8521, 0.3152, 0.4416], ["O", 0.1393, 0.0108, 0.8247], ["O", 0.0171, 0.6773, 0.9639], ["B", 0.8045, 0.7374, 0.6274], ["B", 0.3902, 0.3205, 0.8174], ["B", 0.4055, 0.1203, 0.8605], ["O", 0.5033, 0.0497, 0.48], ["O", 0.2116, 0.2136, 0.432], ["O", 0.4117, 0.7272, 0.7285], ["O", 0.5307, 0.8243, 0.7773], ["O", 0.3533, 0.2488, 0.851], ["O", 0.7739, 0.2213, 0.9151], ["B", 0.0198, 0.3597, 0.9348], ["B", 0.9274, 0.3268, 0.6681], ["O", 0.9031, 0.3757, 0.4111], ["B", 0.3834, 0.7042, 0.6401], ["B", 0.3896, 0.7181, 0.5702], ["O", 0.4759, 0.7832, 0.6499], ["B", 0.8373, 0.5394, 0.4957], ["O", 0.7122, 0.9406, 0.7896], ["B", 0.4555, 0.6444, 0.5034], ["O", 0.6795, 0.7333, 0.6319], ["B", 0.6027, 0.9248, 0.7708], ["O", 0.8915, 0.8529, 0.8148], ["O", 0.9034, 0.0504, 0.9103], ["O", 0.3536, 0.0336, 0.8388], ["B", 0.2821, 0.2886, 0.8846], ["B", 0.8319, 0.3078, 0.8951], ["O", 0.3804, 0.8402, 0.5685], ["B", 0.6283, 0.5508, 0.4641], ["O", 0.377, 0.3773, 0.4067], ["O", 0.4729, 0.7543, 0.8909], ["O", 0.8313, 0.7979, 0.4775], ["O", 0.7014, 0.1005, 0.5577], ["O", 0.3347, 0.2659, 0.918], ["O", 0.403, 0.9033, 0.4044], ["O", 0.2277, 0.7625, 0.4341], ["O", 0.9426, 0.2422, 0.6396], ["O", 0.874, 0.8686, 0.3977], ["O", 0.7054, 0.73, 0.4266], ["O", 0.0291, 0.2559, 0.8321], ["B", 0.6234, 0.4745, 0.9441], ["O", 0.6986, 0.5726, 0.8459], ["O", 0.7852, 0.4008, 0.8752], ["B", 0.9472, 0.9304, 0.9105], ["O", 0.7532, 0.5276, 0.4663], ["O", 0.9426, 0.0495, 0.6025], ["O", 0.3614, 0.6586, 0.6049], ["O", 0.3978, 0.5832, 0.8552], ["O", 0.4915, 0.1812, 0.9577], ["O", 0.814, 0.9369, 0.5293], ["O", 0.3735, 0.8778, 0.9867], ["O", 0.8666, 0.8441, 0.6203], ["O", 0.0383, 0.2695, 0.9599], ["O", 0.0763, 0.7693, 0.837], ["B", 0.2362, 0.155, 0.4666], ["B", 0.1636, 0.9921, 0.9228], ["B", 0.5747, 0.2958, 0.7739], ["O", 0.472, 0.2611, 0.7958], ["B", 0.7501, 0.8309, 0.8893], ["B", 0.0556, 0.0095, 0.4677], ["O", 0.5662, 0.0082, 0.744], ["O", 0.9006, 0.3246, 0.478], ["O", 0.5366, 0.8785, 0.5216], ["O", 0.6179, 0.5099, 0.9051], ["B", 0.955, 0.7532, 0.8284], ["O", 0.0671, 0.9116, 0.9195], ["B", 0.0571, 0.3013, 0.8659], ["O", 0.8297, 0.443, 0.5971], ["O", 0.8972, 0.0275, 0.6625], ["O", 0.2736, 0.7609, 0.8636], ["B", 0.8915, 0.3386, 0.7374]]}, "definitions": "The barrier for holes is the channel's valence edge less the insulator's, and that for electrons is the insulator's conduction edge less the channel's. By our own rule, the glass's valence edge passes over one filled level for every 20 anions, which in oxides usually puts it 0.2 to 0.7 eV under the highest, and with nitrogen can put it further. Its conduction edge passes over up to as many empty levels that are spread over fewer than ten atoms.", "run_times": ["r²SCAN and HSE06 on the channel's crystal in our DFT code (8 atoms): 26 s on 16 vCPUs (Intel Xeon).", "melt, quench and vibrations of the glass with PET-MAD, 6 runs (130 atoms): 1,594 to 1,760 s each on 4 vCPUs (Intel Xeon).", "r²SCAN relaxation of the glass in our DFT code, 6 runs (130 atoms): 505 to 1,236 s each on 16 vCPUs (AMD EPYC, Intel Xeon).", "levels of the glass in our DFT code, once with HSE06 and twice with dielectric-dependent PBE0, 6 runs (130 atoms): 222 to 370 s each on 16 vCPUs (AMD EPYC, Intel Xeon).", "melt and quench of the insulator on the channel with PET-MAD, 10 runs (249 atoms): 623 to 1,571 s each on 16 vCPUs (AMD EPYC, Intel Xeon).", "r²SCAN relaxation of the stack in our DFT code, 10 runs (249 atoms): 131 to 528 s each on 16 vCPUs (AMD EPYC, Intel Xeon)."]}